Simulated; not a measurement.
{"formula": "C10H4O9Sr2", "space_group": "C2/c", "property": "effective masses", "method": {"name": "r²SCAN+rVV10 without spin–orbit coupling or phonons, as the bare bands' conductivity masses, averaged over each edge's carriers at 300 K", "program": "The DFT code and BoltzTraP2 26.3.1"}, "notes": ["A carrier's mass is the harmonic mean over directions.", "The distance to the next band is the least at one k-point, among the states within 0.1 eV of the edge.", "Values are capped at 50 mₑ. A heavier mass is only rough, and the interpolation's noise can make it far too light.", "Coordinates of k are in the reciprocal axes of the conventional cell.", "The remaining notes are on the crystal's structure and ground state.", "The gap in r²SCAN+rVV10 is typically 20 to 30% too narrow, by our tests."], "caution": "Some of these results are doubtful; see the notes after them.", "values": {"electron_mass_mₑ": 4.6, "electron_masses_by_direction_mₑ": {"along c": 1.6, "normal to the bc plane": "over 50", "along b": "over 50"}, "electron_density_of_states_mass_mₑ": 6.8, "effective_density_of_conduction_states_at_300_K_per_cm3": 4.4e+20, "conduction_bottom_at": "zone-boundary point k = (0, 1, 0)", "distance_to_the_next_conduction_band_eV": 0.39, "hole_mass_mₑ": 9.7, "hole_masses_by_direction_mₑ": {"along b": 5.7, "at 5° from [10−1]": 13, "at 2° from [101]": 18}, "hole_density_of_states_mass_mₑ": 10, "effective_density_of_valence_states_at_300_K_per_cm3": 8.2e+20, "valence_top_at": "near k = (0.3, 1, −0.04)", "distance_to_the_next_valence_band_eV": 0.0}, "structure": {"cell": {"a": 8.129, "b": 17.198, "c": 7.614, "beta": 98.36}, "sites": [["Sr", "4e", 0, 0.1682, 0.25], ["Sr", "4e", 0, 0.7785, 0.25], ["H", "8f", 0.0597, 0.0229, 0.8366], ["H", "8f", 0.2245, 0.0254, 0.584], ["C", "8f", 0.0532, 0.423, 0.4778], ["C", "8f", 0.1046, 0.4378, 0.977], ["C", "8f", 0.1151, 0.3427, 0.4444], ["C", "8f", 0.1551, 0.486, 0.4558], ["C", "8f", 0.2288, 0.3778, 0.9438], ["O", "4e", 0, 0.0128, 0.25], ["O", "8f", 0.0106, 0.2878, 0.4414], ["O", "8f", 0.1288, 0.1183, 0.9625], ["O", "8f", 0.1998, 0.3318, 0.8142], ["O", "8f", 0.236, 0.1645, 0.5795]], "relaxed_in": "r²SCAN+rVV10", "starting_structure": "a measured one from the Crystallography Open Database"}, "ground_state": {"method": "r²SCAN+rVV10", "program": "dft", "energy_above_hull_meV_per_atom": 137, "magnetic_order": "none"}, "notes_on_the_results": {"notes": ["Electrons, whose edge lies at the zone-boundary point k = (0, 1, 0): 1.59 mₑ along c, 69 normal to the bc plane and 94 along b, with a harmonic mean of 4.58. Their density-of-states mass, with all bands and valleys, is 6.76 mₑ. At the edge's own wavevector, the next band lies 0.62 eV higher. Among the states within 0.1 eV of the edge, that vertical distance falls to about 0.39 eV."], "on_the_method": {"known_error": "We have no test on bands as narrow as its electrons' and holes', whose masses depend strongly on the functional, and whose real carriers often hop as small polarons."}}, "run_times": {"this_property": ["r²SCAN+rVV10 single point with band energies, 6 runs (50 atoms, 3×3×3 k-mesh): from 8 s (bands at 1 k-point) to 61 s (bands at 320 k-points) on 16 vCPUs (AMD EPYC), summing to 3.6 min.", "BoltzTraP2, band interpolation and Boltzmann transport (50 atoms, 11 bands, 450 irreducible k-points): 5 s on 4 vCPUs (AMD EPYC).", "Together these used 58 vCPU-minutes."]}}